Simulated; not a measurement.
{"formula": "LaCu13", "space_group": "Fm-3c", "property": "surface energy and work function", "of": {"face": "(1 1 1)", "termination": "half a plane of La, with 3 Cu at 0.30 Å beneath it as cut"}, "method": {"name": "r²SCAN on a slab", "program": "dft", "known_error": "In our r²SCAN tests, work functions were 0.2 eV too low on average and up to 0.7 (37 faces of 16 crystals), and five elements' mean surface energies within 21% of measurement; compounds' are untested."}, "notes": ["The surface stress is rough: in our test on one face of a metal, it went from 0.8 to 1.9 N/m with the mesh and the thickness.", "The cut leaves half of one plane on each side, and a face that ends in a whole plane can have very different values.", "The cut breaks 52.6 Cu–Cu (2.46 to 2.67 Å) and 21.0 La–Cu (3.35 Å) bonds per nm², for the two new faces together.", "The slab is bare and stoichiometric. A learned potential (PET-OMat) chose its cut and starting positions, from which r²SCAN relaxed it. A reconstruction may have been missed, and no other thickness was tried."], "values": {"surface_energy_J_per_m2": 1.58, "work_function_eV": 3.77, "tensile_surface_stress_averaged_over_directions_N_per_m": 0.2, "outer_atoms_move_out_from_slab_middle_A": {"La": -0.45}}, "structure": {"cell": {"a": 11.477}, "sites": [["La", "8a", 0.25, 0.25, 0.25], ["Cu", "8b", 0, 0, 0], ["Cu", "96i", 0, 0.1162, 0.1797]], "relaxed_in": "r²SCAN", "starting_structure": "a calculated one from the Materials Project", "slab": {"atoms": 112, "thickness_A": 13.3, "surface_cell": {"a": 8.12, "b": 14.06, "gamma": 90.0}}}, "ground_state": {"method": "r²SCAN", "program": "dft", "energy_above_hull_meV_per_atom": 0, "magnetic_order": "none"}, "notes_on_the_results": {"notes": ["Another cut of this face gives 1.59 J/m², as the mean of its two sides.", "Another cut of this face gives 1.58 J/m², as the mean of its two sides."]}, "run_times": {"this_property": ["The learned potential PET-OMat, first guess at the structure, which DFT may not use (28 atoms): 8 s on 4 vCPUs (Intel Xeon).", "The learned potential PET-OMat, screening and relaxations of candidate slabs, 3 runs (at most 112 atoms): from 84 s (1 face) to 3.2 min (6 faces) on 16 vCPUs, summing to 7.4 min.", "r²SCAN relaxation in a fixed cell, 7 runs (cell with vacuum): from 27 s (56 atoms, 25 k-points, 4 steps) to 8.8 min (112 atoms, 15 k-points, 5 steps) on 16 vCPUs, summing to 22 min.", "r²SCAN single point, 11 runs: from 44 s (56 atoms, 49 k-points, cell with vacuum) to 6.7 min (56 atoms, 280 k-points) on 16 vCPUs, summing to 29 min.", "Together these used 16 vCPU-hours.", "These runs were for 7 cuts of its faces together."]}}